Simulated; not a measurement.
{"formula": "MnSO4", "space_group": "Cmcm", "property": "relaxed structure and ground state", "method": {"name": "PBE+D3", "program": "dft", "in_general": "The crystal is relaxed with density functional theory in a plane-wave PAW code, using PBE+D3, with spin. That is PBE, a GGA functional, with the D3(BJ) correction for dispersion forces. DFT starts from a learned potential's guess (PET-MAD or PET-OMat) where that lies near the starting structure, and from the starting structure too where the guess goes far. A few collinear magnetic orders are tried wherever a moment survives, and the relaxation keeps the starting symmetry unless such an order lowers it. All this is at 0 K, for perfectly ordered crystals, without zero-point energy, spin–orbit coupling or a Hubbard U."}, "caution": "Some of these results are doubtful; see the notes after them.", "values": {"volume_Å3_per_atom": 12.11, "density_g_per_cm3": 3.45, "formation_energy_eV_per_atom": -1.475, "band_gap_eV": 2.34, "least_direct_gap_eV": 2.41, "magnetic_order": "antiferromagnetic", "net_spin_moment_μB_per_formula_unit": 0.0, "largest_atomic_spin_moment_μB": 4.11}, "structure": {"cell": {"a": 5.325, "b": 8.065, "c": 6.765}, "sites": [["Mn", "4a", 0, 0, 0], ["S", "4c", 0, 0.3536, 0.25], ["O", "8f", 0, 0.2535, 0.0675], ["O", "8g", 0.2308, 0.4635, 0.25]], "relaxed_in": "PBE+D3", "starting_structure": "a measured one from the Crystallography Open Database", "before_relaxation": {"space_group": "Cmcm", "cell": {"a": 5.267, "b": 8.046, "c": 6.848}, "sites": [["Mn", "4a", 0, 0, 0], ["S", "4c", 0, 0.35, 0.25], ["O", "8f", 0, 0.25, 0.058], ["O", "8g", 0.25, 0.469, 0.25]]}}, "measured": ["Measured at an unlisted temperature: a = 5.267 Å, b = 8.046 Å and c = 6.848 Å (Neues Jahrbuch für Mineralogie. Monatshefte, page 210, 1958; COD 1538523). The relaxed volume is 0.1% larger. In the measured cell, the relaxed fractional coordinates put every atom within 0.11 Å of its measured place. One S atom's 4 nearest O in the measured crystal lie at a mean of 1.58 Å, and in the relaxed one the same atoms lie at a mean of 1.50 Å. Either the calculation or the measurement may be at fault, since published coordinates are often much less sure than the cell."], "notes_on_the_results": {"notes": ["Relaxed MnSO₄: space group Cmcm, 12 atoms in the primitive cell, 12.11 Å³ per atom, 3.45 g/cm³", "Neighbours: Mn has 6 O (2 at 2.10 and 4 at 2.24 Å) [MnO₆ octahedron, angles 80 to 100°]. S has 4 O (2 at 1.48 and 2 at 1.52 Å). O1 has 1 S at 1.48 Å and 1 Mn at 2.10 Å (S–O–Mn 136°). O2 has 1 S at 1.52 Å and 2 Mn at 2.24 Å. The shortest Mn–Mn distance is 3.38 Å.", "Formation energy: −1.475 eV per atom, from antiferromagnetic γ-Mn (space group I4/mmm, not its usual form), orthorhombic S₈ (space group Fddd) and O₂ molecules.", "D3's coefficients for Mn aren't steady in this crystal. As its lengths go from 85% to 102%, their change moves D3's energy by 56 meV per atom, by the program s-dftd3. In our tests of HSE06+D3, crystals in which it moved by over 8 meV per atom typically came out 2% larger in volume than in r²SCAN+rVV10, and others 3% smaller. So this cell and its energy may be false.", "Magnetism: antiferromagnetic, with no net moment. Spins are opposed in all of the Mn–Mn pairs at 3.38 Å and in none at 4.83 Å. The spins form alternating (001) layers, 3.4 Å apart. The moments within atomic spheres, whose radii are about 0.4 of each atom's shortest bond and so grow with it, are Mn ±4.11 μB.", "This is the lowest state found from nine collinear starts. On the structure relaxed from parallel spins, rougher runs with fewer k-points give the states these energies in meV per Mn, by the share of Mn–Mn pairs that are opposed: this order (all at 3.40 Å and none at 4.83 Å), −21; all at 3.40 Å and half at 4.83 Å, −19.0; half at 3.40 Å and half at 4.83 Å, −15.5; none at 3.40 Å and all at 4.83 Å, −13.2; parallel, 0. With each relaxed and with the full k-points, this state lies 22 meV per Mn below parallel spins. The list leaves out further states, from −11.9 up.", "Band gap (PBE+D3): 2.34 eV, indirect, from the zone-boundary point k = (0.5, 0.5, 0.5) to the zone-boundary point k = (0, 1, 0.5). The least direct gap is 2.41 eV, at the zone-boundary point k = (0, 1, 0.5). Here k is in the reciprocal axes of the conventional cell."], "on_the_method": {"caveats": ["D3's coefficients for Mn aren't steady in this crystal. As its lengths go from 85% to 102%, their change moves D3's energy by 56 meV per atom, by the program s-dftd3. In our tests of HSE06+D3, crystals in which it moved by over 8 meV per atom typically came out 2% larger in volume than in r²SCAN+rVV10, and others 3% smaller. So this cell and its energy may be false.", "D3's coefficients change steeply with this crystal's size, which may have given it a false cell, energy, modulus or magnetic order."]}}, "run_times": {"this_calculation": ["PBE+D3 single point, 14 runs (spin-polarised): from 5 s (12 atoms, 60 k-points) to 18 s (12 atoms, 288 k-points) on 4 vCPUs (AMD EPYC), summing to 1.8 min.", "PBE+D3 relaxation (12 atoms, 60 k-points, spin-polarised, 7 steps): 10 s on 4 vCPUs (AMD EPYC).", "PBE+D3 relaxation (12 atoms, 288 k-points, spin-polarised, 6 steps): 17 s on 16 vCPUs (Intel Xeon).", "PBE+D3 single point with band energies, 3 runs (12 atoms, 288 k-points, spin-polarised): from 6 s (bands at 38 k-points) to 15 s (bands at 130 k-points) on 16 vCPUs, summing to 27 s.", "s-dftd3, D3 dispersion energies at several volumes (12 atoms): 1 s on 4 vCPUs (AMD EPYC).", "Together these used 20 vCPU-minutes."]}}